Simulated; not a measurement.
{"formula": "KSrBP2O8", "space_group": "Cc", "property": "Bader charges", "method": {"name": "r²SCAN, with Bader's analysis of the density", "program": "our DFT code", "known_error": "In our tests on over 100 crystals, our DFT code's and VASP's mean charges of an element differed by 0.01 e in the median, and by about 0.3 e at most, in perchlorates, where our DFT code's match a calculation with all the electrons."}, "notes": ["Sites are numbered by element in the order of the structure's list, and are given only where an element's atoms differ by 0.05 e or more.", "A Bader charge is not an oxidation state: in a salt it's usually smaller, and in an alloy it also counts how the atoms share the space.", "Our own script averages the atoms' charges, and gives any maximum of the density on a bond between two like atoms of a non-metal or metalloid to those atoms.", "The remaining notes are on the crystal's structure and ground state.", "The gap in r²SCAN is typically 20 to 30% too narrow, by our tests."], "structure": {"cell": {"a": 9.974, "b": 10.058, "c": 8.453, "beta": 123.05}, "sites": [["K", "4a", 0, 0.0822, 0], ["Sr", "4a", 0.0953, 0.3044, 0.4827], ["B", "4a", 0.4158, 0.1486, 0.223], ["P", "4a", 0.2445, 0.3465, 0.9714], ["P", "4a", 0.3459, 0.0706, 0.4883], ["O", "4a", 0.073, 0.2869, 0.8284], ["O", "4a", 0.1682, 0.0803, 0.4043], ["O", "4a", 0.2384, 0.4892, 0.0195], ["O", "4a", 0.3001, 0.2575, 0.1504], ["O", "4a", 0.344, 0.3228, 0.8887], ["O", "4a", 0.3814, 0.0583, 0.3291], ["O", "4a", 0.4386, 0.182, 0.6247], ["O", "4a", 0.4136, 0.071, 0.0755]], "relaxed_in": "r²SCAN", "starting_structure": "a calculated one from the Materials Project"}, "values": {"mean_charges_e": {"K": 0.89, "Sr": 1.72, "B": 2.46, "P": 3.88, "O": -1.6}, "charges_of_unlike_sites_e": {"O1": -1.63, "O2": -1.58, "O3": -1.58, "O4": -1.62, "O5": -1.58, "O6": -1.63, "O7": -1.58, "O8": -1.63}, "mean_basin_volumes_Å3": {"K": 19.8, "Sr": 18.2, "B": 1.1, "P": 2.8, "O": 16.4}}, "ground_state": {"method": "r²SCAN", "program": "our DFT code", "energy_above_hull_meV_per_atom": 0, "magnetic_order": "none"}, "run_times": {"this_property": ["Our DFT code, r²SCAN single point with Bader charges (26 atoms, 120 k-points): 44 s on 16 vCPUs (Intel Xeon)."]}}